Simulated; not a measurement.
{"formula": "Sr4Al6O12Te", "space_group": "I-43m", "property": "lattice thermal conductivity", "of": {"temperature_K": 300}, "method": {"name": "the phonons' Boltzmann equation with three-phonon, four-phonon and isotope scattering, and wave-like tunnelling between branches, on forces from r²SCAN", "program": "The DFT code, phono3py 4.13 and FourPhonon 1.3, with our own scripts for the force constants", "known_error": "In our test of r²SCAN near 300 K on 44 crystals that are bonded in three dimensions, it lay typically 13% above single crystals' measured values and 50% above polycrystals', and one in ten was off by a factor of 2."}, "notes": ["The crystal is taken as perfectly ordered, and any mixing of its elements on one kind of site, as in a solid solution, would usually lower the conductivity, and greatly if their masses differ widely.", "The conductivity is a mean over directions, for the perfect lattice as it is at 0 K, whether or not that survives to this temperature.", "The force constants were fitted to the forces in 48 randomly displaced supercells, with Born charges found by perturbation theory with r²SCAN.", "The strongest bonds set the cubic forces' share, which says little of a loosely held atom.", "The carriers' medians are weighted by the heat that each mode carries, and that of the free path needn't be the product of the other two. These medians follow whichever modes still carry the heat, so more scattering can raise them.", "Branches are counted from the lowest at each wavevector.", "The phonons' mesh has 343 wavevectors, and a listed mode's share of the heat is that of all its equivalent wavevectors together. The modes nearest Γ also stand for the longer waves that the mesh misses, so their shares, and those of the lowest frequencies, depend on the mesh.", "Tunnelling between branches is in the conductivity, and is left out of the shares of the heat and of the medians.", "The grains' walls are taken to scatter every phonon.", "Wavevectors q are in the reciprocal axes of the conventional cell.", "The values leave out spin–orbit coupling.", "The remaining notes are on the crystal's structure and ground state.", "The gap in r²SCAN is typically 20 to 30% too narrow, by our tests.", "With spin–orbit coupling a gap in r²SCAN is usually too narrow, so it needn't be nearer the real one than the gap without."], "values": {"conductivity_W_per_m_K": 1.8, "isotopically_pure_conductivity_W_per_m_K": 1.8, "conductivity_in_100_nm_grains_W_per_m_K": 1.6, "frequency_below_which_heat_is_carried_in_100_nm_grains_cm-1": {"50%": 223, "90%": 512}, "percent_of_heat_by_the_lowest_three_branches_in_100_nm_grains": 31, "lattice_thermal_diffusivity_mm2_per_s": 1.1, "isochoric_heat_capacity_MJ_per_m3_K": 1.66, "heat_carriers": {"median_free_path_nm": 2.8, "median_speed_km_per_s": 2.5, "median_lifetime_ps": 0.94, "percent_of_heat_capacity_that_carries_half_the_heat": 5.5}, "frequency_below_which_heat_is_carried_cm-1": {"50%": 123, "90%": 496}, "percent_of_heat_by_frequency_cm-1": {"0 to 100": 47, "100 to 200": 7, "200 to 300": 11, "300 to 400": 14, "400 to 500": 11, "500 to 600": 7, "over 600": 3}, "percent_of_heat_by_branch": {"1": 14, "2": 14, "3": 10, "4": 2, "5": 1, "6": 2, "7 to 69": 57}, "modes_that_carry_the_most_heat": [{"branch": 1, "at": "q = (1/7, 1/7, 0)", "equivalent_wavevectors": 12, "frequency_cm-1": 20, "speed_km_per_s": 2.7, "lifetime_ps": 25, "percent_of_heat": 9.4}, {"branch": 3, "at": "q = (1/7, 1/7, 0)", "equivalent_wavevectors": 12, "frequency_cm-1": 43, "speed_km_per_s": 4.0, "lifetime_ps": 8.0, "percent_of_heat": 6.1}, {"branch": 2, "at": "q = (1/7, 1/7, 0)", "equivalent_wavevectors": 12, "frequency_cm-1": 25, "speed_km_per_s": 2.7, "lifetime_ps": 16, "percent_of_heat": 6.0}, {"branch": 2, "at": "q = (2/7, 1/7, 1/7)", "equivalent_wavevectors": 24, "frequency_cm-1": 39, "speed_km_per_s": 2.1, "lifetime_ps": 9.5, "percent_of_heat": 3.1}, {"branch": 2, "at": "q = (2/7, 2/7, 0)", "equivalent_wavevectors": 12, "frequency_cm-1": 39, "speed_km_per_s": 2.4, "lifetime_ps": 9.5, "percent_of_heat": 1.9}, {"branch": 2, "at": "q = (2/7, 0, 0)", "equivalent_wavevectors": 6, "frequency_cm-1": 35, "speed_km_per_s": 2.5, "lifetime_ps": 12, "percent_of_heat": 1.6}, {"branch": 1, "at": "q = (2/7, 0, 0)", "equivalent_wavevectors": 6, "frequency_cm-1": 35, "speed_km_per_s": 2.5, "lifetime_ps": 12, "percent_of_heat": 1.6}, {"branch": 35, "at": "q = (3/7, 2/7, 1/7)", "equivalent_wavevectors": 48, "frequency_cm-1": 332, "speed_km_per_s": 3.7, "lifetime_ps": 0.84, "percent_of_heat": 1.2}], "heat_capacity_weighted_anharmonic_linewidth_percent_of_frequency": 3.9, "cubic_forces_at_classical_thermal_displacements_percent_of_harmonic": 15, "four_phonon_percent_of_heat_carrying_phonons_scattering": 13, "tunnelling_percent_of_conductivity": 28}, "structure": {"cell": {"a": 9.393}, "sites": [["Sr", "8c", 0.2075, 0.2075, 0.2075], ["Al", "12d", 0.25, 0.5, 0], ["O", "24g", 0.1564, 0.1564, 0.4653], ["Te", "2a", 0, 0, 0]], "relaxed_in": "r²SCAN", "starting_structure": "a calculated one from the Materials Project"}, "ground_state": {"method": "r²SCAN", "program": "dft", "energy_above_hull_meV_per_atom": 0, "magnetic_order": "none"}, "notes_on_the_results": {"notes": ["The conductivity would be 11% higher without four-phonon scattering, and unchanged in the relaxation-time approximation.", "Our own correction for the longest sound waves, which phono3py's mesh samples poorly, gives 7% of the conductivity.", "Tunnelling isn't calculated again for the mean values without four-phonon scattering, with one isotope of each element and in grains, but is held at 0.50 W/(m K).", "By the fitted force constants, the lowest optical mode at Γ is 70 cm⁻¹, with 66% of its kinetic energy on Te and 21% on Sr; and the lowest mode of the waves that double the cell, at N, is 21 cm⁻¹, with 43% of its kinetic energy on Sr, 43% on Te and 10% on O. Under 40 cm⁻¹ the fit can be off by tens of cm⁻¹, and can hide a weak instability.", "A separate calculation of its harmonic spectrum, by frozen waves, found no imaginary mode at its own wavevectors."]}, "run_times": {"this_property": ["Drawing of randomly displaced supercells: 1 s on 4 vCPUs (AMD EPYC).", "r²SCAN single point, 48 runs: from 8 s (69 atoms, 4 k-points) to 43 s (115 atoms, 2×2×2 k-mesh) on 16 vCPUs (AMD EPYC), summing to 12 min.", "r²SCAN single point, 4 runs: from 13 s to 17 s (both of those: 69 atoms, 2 k-points) on 4 vCPUs (AMD EPYC), summing to 60 s.", "r²SCAN DFPT permittivity and Born charges with their ground state (23 atoms, 3×3×3 k-mesh, further k-points of its own for the field's response): 15 s on 16 vCPUs (AMD EPYC).", "phono3py and FourPhonon, phonon Boltzmann transport with three-phonon scattering and randomly sampled four-phonon processes, after a fit of force constants to given forces (23 atoms, 343 three-phonon q-points): 2.2 min on 16 vCPUs (AMD EPYC).", "Together these used 3.9 vCPU-hours."]}}